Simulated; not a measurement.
{"formula": "Rb2Cu3PdF12", "space_group": "R-3m", "property": "relaxed structure and formation energy", "method": {"name": "r²SCAN+U (U = 3 eV on Cu)", "program": "dft", "known_error": "On oxides, oxysalts and halides of mono- and divalent Cu in our tests, each left out of the fit of its elements' energies, it missed measured formation enthalpies by 0.02 eV per atom on average. Its competing phases and elements may have used any of our builds. Put on one zero, their energies agreed within 0.13 meV per atom in nine of ten, but about one magnetic run in fifty ended in another state."}, "notes": ["A learned potential took the relaxation's first steps, and DFT finished it. No distortion of lower symmetry was looked for, except any that an order of spins or orbitals brings, so the crystal may be unstable against one.", "The hull is built from a list of measured and predicted phases of these elements, in the same method. Most of those were relaxed by a learned potential and then loosely by DFT, which in a few left the potential's cell as it was.", "The energies of the metals with a U, and of O₂, F₂ and Cl₂, each have a shift that is fitted to measured formation enthalpies.", "A label such as F1 counts that element's sites, in the structure's order.", "The formation energy is relative to bcc Rb, Cu's fitted energy, fcc Pd (ferromagnetic in r²SCAN, unlike the real metal; the moments lower that metal by about 10 meV per Pd atom) and F₂'s fitted energy.", "Our list of phases has no other structure of this formula, so none was compared.", "Its gap is called direct or indirect in the zone of the magnetic cell, which is twice as large as the crystal's primitive cell and folds its bands.", "In our tests on five chlorides and bromides, the gap in r²SCAN with a U was up to 1.5 eV too narrow. We have tested no fluoride, whose gap may be several eV too narrow.", "r²SCAN+U can choose the wrong magnetic order, or give one to a crystal that really has none.", "Where Cu is beyond divalent, the gap and the moments can be false: r²SCAN with a U gave both to LaCuO₃, whose films are paramagnetic metals (Wang et al., arXiv:2504.07369, 2025)."], "caution": "Some of these results are doubtful; see the notes after them.", "values": {"formation_energy_eV_per_atom": -2.1, "energy_above_hull_meV_per_atom": 17, "band_gap_eV": 2.38, "gap_is_direct": true, "least_direct_gap_eV": 2.38, "density_g_per_cm3": 4.14, "volume_Å3_per_atom": 15.5, "magnetic_order": "antiferromagnetic", "kind_of_order_is_decided_in_this_method": true, "net_moment_μB_per_formula_unit": 0.0, "dimensions_of_bonding": 3, "is_polar": false, "nearest_neighbours_Å": {"Cu–F": 1.9, "Pd–F": 1.92, "Rb–F": 2.96}, "neighbours": {"Rb": "15 F at 2.96 to 3.54 Å", "Cu": "6 F (4 at 1.90 and 2 at 2.27 Å) [CuF₆ octahedron, uneven bonds, angles 84 to 96°]", "Pd": "6 F at 1.92 Å [PdF₆ octahedron]", "F1": "2 Cu at 1.90 Å (134° apart) and 1 Rb at 2.96 Å", "F2": "1 Pd at 1.92 Å, 1 Cu at 2.27 Å (Pd–F–Cu 134°) and 3 Rb (1 at 3.31 and 2 at 3.52 Å)"}, "shortest_distances_of_other_pairs_Å": {"Cu–Cu": 3.5, "Cu–Pd": 3.86}, "lowest_mixture_of_other_formulas": [{"formula": "CuF2", "space_group": "P2_1/c", "share_of_atoms": 0.5, "formation_energy_eV_per_atom": -1.878, "structure_is_from": "the Materials Project"}, {"formula": "Rb2PdF6", "space_group": "Fm-3m", "share_of_atoms": 0.5, "formation_energy_eV_per_atom": -2.354, "structure_is_from": "the Materials Project"}], "energy_above_that_mixture_meV_per_atom": 17}, "structure": {"cell": {"a": 6.995, "c": 19.756}, "sites": [["Rb", "6c", 0, 0, 0.3926], ["Cu", "9d", 0.5, 0, 0.5], ["Pd", "3a", 0, 0, 0], ["F", "18h", 0.1325, 0.8675, 0.1891], ["F", "18h", 0.1321, 0.8679, 0.9463]], "relaxed_in": "r²SCAN+U (U = 3 eV on Cu)", "before_relaxation": {"source": "a calculated one from the Alexandria database", "space_group": "R-3m", "cell": {"a": 7.106, "c": 19.773}, "sites": [["Rb", "6c", 0, 0, 0.3874], ["Cu", "9d", 0.5, 0, 0.5], ["Pd", "3a", 0, 0, 0], ["F", "18h", 0.1335, 0.8665, 0.1884], ["F", "18h", 0.1335, 0.8665, 0.9447]]}}, "notes_on_the_results": {"notes": ["Through its 6 F, Cu shares corners with 4 Cu (Cu–F–Cu 134°) and 2 Pd. Through its 6 F, Pd shares corners with 6 Cu. That count leaves out Rb.", "In its magnetic order, a distortion shifts atoms by up to 0.03 Å, which is averaged out in the structure that is given.", "Occupations of the d shells' natural orbitals, out of 1 for each spin, with U = 3 eV on Cu: Cu, majority 1.00, 0.99 × 3, 0.98 and minority 1.00 × 2, 0.99, 0.98, 0.22.", "The electrons with a U may settle in several states, and this is the lowest that a search found in this cell."]}, "run_times": {"relaxation_and_ground_state": ["The learned potential PET-MAD, first guess at the structure, which DFT may not use (18 atoms): 8 s on 4 vCPUs (AMD EPYC).", "r²SCAN+U single point, 6 runs (18 atoms): from 13 s (50 k-points, light settings) to 38 s (50 k-points, spin-polarised, light settings) on 4 vCPUs (Intel Xeon), summing to 2.8 min.", "r²SCAN+U single point, 10 runs (spin-polarised): from 6 s (36 atoms, 25 k-points, light settings) to 2.6 min (36 atoms, 100 k-points) on 16 vCPUs, summing to 6.4 min.", "r²SCAN+U search for the lowest filling of the orbitals, 2 runs (spin-polarised, light settings): 26 s (18 atoms, 16 k-points) and 70 s (36 atoms, 8 k-points) on 4 vCPUs (Intel Xeon).", "r²SCAN+U relaxation, 2 runs (spin-polarised, 6 steps): 8 s (18 atoms, 50 k-points) and 20 s (36 atoms, 18 k-points) on 16 vCPUs (AMD EPYC).", "r²SCAN+U single point with band energies, 2 runs (36 atoms, 100 k-points, spin-polarised): 63 s (bands at 56 k-points) and 3.6 min (bands at 46 k-points) on 16 vCPUs.", "Together these used 3.4 vCPU-hours."]}}